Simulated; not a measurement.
{"formula": "RbSiS3", "space_group": "P-1", "property": "refractive index and optical absorption", "method": {"name": "r²SCAN+rVV10 by independent particles, moved to HSE06's gap, without excitons, local fields, phonons or spin–orbit coupling", "program": "dft", "known_error": "In our tests on 54 crystals with direct gaps over 1.2 eV, it missed the refractive index measured below the gap by 3% on average, while Abbe numbers were about a quarter too high, and absorption near the edge was often only half the measured."}, "notes": ["Local fields, which are strong in a molecule or a molecular ion, would lower the index most along its bonds, and can halve the birefringence.", "The onsets share the error of HSE06's gap. In our tests on 150 semiconductors to which it gave 1 to 4 eV, HSE06 missed the measured gap by 0.3 eV on average, and was up to about 1 eV too narrow in ionic ones.", "Coordinates of k are in the reciprocal axes of the conventional cell.", "The remaining notes are on the crystal's structure and ground state.", "The gap in r²SCAN+rVV10 is typically 20 to 30% too narrow, by our tests."], "structure": {"cell": {"a": 6.181, "b": 6.968, "c": 7.108, "alpha": 101.28, "beta": 107.04, "gamma": 113.15}, "sites": [["Rb", "2i", 0.2263, 0.3525, 0.1829], ["Si", "2i", 0.2184, 0.9264, 0.5073], ["S", "2i", 0.1881, 0.637, 0.6001], ["S", "2i", 0.2099, 0.2028, 0.6959], ["S", "2i", 0.3388, 0.928, 0.2544]], "relaxed_in": "r²SCAN+rVV10", "starting_structure": "a calculated one from the Alexandria database"}, "values": {"refractive_index_at_long_wavelengths": 2.17, "electronic_permittivity": 4.7, "refractive_index_at_589_nm": 2.26, "refractive_index_at_589_nm_by_polarisation": {"at 6° from c": 2.04, "at 22° from b": 2.2, "at 48° from a": 2.5}, "birefringence_at_long_wavelengths": 0.378, "birefringence_at_589_nm": 0.461, "abbe_number": 17, "onset_of_direct_absorption_at_1_per_μm_eV": 3.61, "onset_above_band_gap_eV": 0.34, "onset_of_direct_absorption_at_10_per_μm_eV": 4.01, "direct_absorption_at_589_nm_per_μm": 0, "efficiency_of_an_ideal_solar_cell_0.5_μm_thick_by_direct_absorption_percent": 0.7}, "ground_state": {"method": "r²SCAN+rVV10", "program": "dft", "energy_above_hull_meV_per_atom": 66, "magnetic_order": "none"}, "notes_on_the_results": {"notes": ["Every transition is moved up by 0.67 eV, which makes the least direct gap 3.59 eV, as in HSE06. The band gap in HSE06 is 3.27 eV, and without phonons nothing is absorbed between the two.", "The transition across r²SCAN+rVV10's least direct gap, at the zone-boundary point k = (0, 0, 0.5), is weak: its Kane energy 2|p|²/m is 0.19 eV, as a mean over polarisations. The first transition at that point whose mean Kane energy is 1 eV or more lies 1.23 eV higher.", "Some polarisation reaches 1 per μm at 3.59 eV, and at 3.92 eV all of them do, a spread of 0.33 eV. The first polarisation lies at 22° from b and the last at 18° from c, 85° apart.", "Up to 11 eV, the mean ε₂, smoothed by 0.1 eV, has peaks of 4.6 at 4.7 eV and 7.9 at 7.3 eV."]}, "run_times": {"this_property": ["HSE06 single point with band energies (10 atoms, 48 k-points, bands at 6 k-points): 11 s on 16 vCPUs (Intel Xeon 6975P-C).", "r²SCAN+rVV10 single point with independent-particle optics (10 atoms, 80 k-points, 78 bands, k·p interpolation between the k-points): 75 s on 4 vCPUs (Intel Xeon).", "r²SCAN+rVV10 single point with independent-particle optics (10 atoms, 80 k-points, 1 k-point for the optics, 21 empty bands): 13 s on 16 vCPUs (Intel Xeon).", "Together these used 11 vCPU-minutes."]}}